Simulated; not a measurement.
{"material": "BiPtTe", "space_group": "P2_13 (198)", "method": "Plane-wave PAW DFT in our DFT code, on a perfect, fully ordered crystal, which may really be disordered, or stable only at another pressure or temperature. The main method, r²SCAN, relaxed it at 0 K within its space group, and searched its primitive cell for a lower electronic or magnetic state. Its Fermi surface is in r²SCAN, PBEsol, LAK (the meta-GGA of Lebeda, Aschebrock and Kümmel), HSE06 and r²SCAN with spin–orbit coupling, all from that structure and any moments, with no further search. Spin–orbit coupling is left out unless it's named. The interpolated bands were cut into sheets at a row of energies, for a thermal mean at 295 K, and Chambers's formula was summed over the electrons' semiclassical orbits on them, without magnetic breakdown. Except in any section on phonons, the scattering isn't calculated. Every state is assumed to have either the same mean free path λ or the same relaxation time, whose size then cancels from the weak-field Hall coefficient. In r²SCAN with spin–orbit coupling the sheets are the program's coarser ones, since the run with the usual ones failed. The Hall tensors for assumed scattering in r²SCAN with spin–orbit coupling, at 295 K, and any bands' parts of them, come instead from further runs, in which our own code summed the weak-field limit of Chambers's formula over the sheets' triangles, with no orbits. Those sheets were cut at the usual accuracy.", "definitions": "The Hall tensor R is that of E = (R B) × J, and is negative for electrons. Its mean is a third of its trace. The Hall density is 1/|eR|, from that mean, and counts the carriers only for a single round pocket. ρλ is the resistivity times an equal path, and its mean is that of the mean conductivity. The Hall mobility is the size of the mean R over the mean resistivity, so in an anisotropic metal it mixes directions. It's left out where the anisotropy is extreme, or puts it above the mobility for every choice of axes. The ballistic conductance is per area of the named plane. x lies along a, y in the plane of a and b, and z at right angles to both.", "tests": "Our tests, as shares of a Hall tensor's largest component (or of 0.5e-10 m³/C, if that is more), for assumed scattering: in the main method, finer meshes and sheets moved about 4,000 metals' tensors at 0 K by a median 0.3%, about one in 100 by over 10%, and the worst by 56%. Our own sum over the triangles stands in for the orbits where the usual sheets failed, where ρλ differs over tenfold between directions, or where the tensors at 0 and 295 K lie very far apart. In PBEsol, VASP with BoltzTraP2 repeated 131 cells of up to 8 atoms within a median 2.5% for equal paths and 5% for equal times, though a tenth were over about 20% off, and the worst 73%. The finer settings moved the mean transverse magnetoresistance at 100 T nm by a median 0.3% of itself and up to 20%, where it's over 0.001%. HSE06's k-mesh is twice as coarse as the others', and neither it nor the phonons' meshes were tested.", "lab_check": "Our Hall coefficients missed their lab check, which was fixed beforehand for equal paths. In 15 nonmagnetic compounds at room temperature, two of them silicides and none an aluminide, the main method's differed from the measured ones by a median 59%, with one sign wrong, and 5 of 14 elements' signs were wrong too. For equal times the compounds' differed by 57%, with no sign wrong. With the phonons' own scattering they differed by 39%, with no sign wrong, in the 14 that gave a value. Most of the measurements are of films or were read off figures, and three doubtful ones were left out. Other studies of three of our worst misses, which we looked for only afterwards, differ from those used by up to tenfold and lie nearer to ours, so these figures may overstate our errors up to twofold.", "doubts": ["Dispersion may matter to its structure, and was left out, so any weakly bound layers or chains may lie too far apart.", "Some of these results are doubtful; see the notes after them."], "with_the_phonons'_scattering": "Its phonons weren't calculated, so its stability is unchecked too.", "Hall_coefficient_at_295_K_for_assumed_scattering_1e-10_m3_C": {"r²SCAN": {"equal_mean_free_paths": 0.125, "equal_relaxation_times": -2.42}, "PBEsol": {"equal_mean_free_paths": 0.1, "equal_relaxation_times": -1.97}, "LAK": {"equal_mean_free_paths": 0.076, "equal_relaxation_times": -2.71}, "HSE06": {"equal_mean_free_paths": 0.218, "equal_relaxation_times": -2.26}, "r²SCAN with spin–orbit coupling": {"equal_mean_free_paths": 0.397, "equal_relaxation_times": -2.43}}, "its_mean_for_equal_paths": {"sign": "All 5 methods with a value have it positive, though they share that assumption.", "range_across_methods_1e-10_m3_C": 0.321, "as_percent_of_their_mean_size": 180.0, "equal_times_give_the_opposite_sign_in": ["r²SCAN", "PBEsol", "LAK", "HSE06", "r²SCAN with spin–orbit coupling"]}, "by_band_in_r²SCAN_for_equal_paths": {"about": "The bands near the Fermi level, upwards in energy, but for those with next to no part. Two that a screw axis sticks together on a face of the zone count as one.", "bands": [{"percent_of_the_conductivity": 61.4, "part_of_the_mean_Hall_coefficient_1e-10_m3_C": 4.53}, {"percent_of_the_conductivity": 38.6, "part_of_the_mean_Hall_coefficient_1e-10_m3_C": -4.4}]}, "magnetoresistance": {"about": "The rise of the resistivity in a field, in % and to no finer than 0.001, for equal paths. It depends only on the field times the path. A mean is over fields and currents along x, y and z. These values have no lab check.", "transverse_mean": {"r²SCAN": {"100 T nm": 1.4, "1000 T nm": 46.0}, "PBEsol": {"100 T nm": 1.5, "1000 T nm": 47.0}, "LAK": {"100 T nm": 1.3, "1000 T nm": 45.0}, "HSE06": {"100 T nm": 1.4, "1000 T nm": 47.0}, "r²SCAN with spin–orbit coupling": {"100 T nm": 1.9, "1000 T nm": 53.0}}, "longitudinal_mean": {"r²SCAN": {"100 T nm": 0.76, "1000 T nm": 29.0}, "PBEsol": {"100 T nm": 0.76, "1000 T nm": 28.0}, "LAK": {"100 T nm": 0.74, "1000 T nm": 28.0}, "HSE06": {"100 T nm": 0.8, "1000 T nm": 31.0}, "r²SCAN with spin–orbit coupling": {"100 T nm": 0.82, "1000 T nm": 20.0}}}, "Fermi_surface": {"r²SCAN": {"rho_lambda_1e-16_ohm_m2": 19.5, "mean_speed_1e5_m_s": 5.88, "ballistic_conductance_1e15_S_m2": {"(001)": 0.401, "(110)": 0.373, "(111)": 0.377}}, "PBEsol": {"rho_lambda_1e-16_ohm_m2": 19.2, "mean_speed_1e5_m_s": 5.75, "ballistic_conductance_1e15_S_m2": {"(001)": 0.407, "(110)": 0.38, "(111)": 0.383}}, "LAK": {"rho_lambda_1e-16_ohm_m2": 19.5, "mean_speed_1e5_m_s": 5.94, "ballistic_conductance_1e15_S_m2": {"(001)": 0.402, "(110)": 0.374, "(111)": 0.379}}, "HSE06": {"rho_lambda_1e-16_ohm_m2": 19.9, "mean_speed_1e5_m_s": 6.51, "ballistic_conductance_1e15_S_m2": {"(001)": 0.395, "(110)": 0.367, "(111)": 0.37}}, "r²SCAN with spin–orbit coupling": {"rho_lambda_1e-16_ohm_m2": 20.2, "mean_speed_1e5_m_s": 5.37, "ballistic_conductance_1e15_S_m2": {"(001)": 0.388, "(110)": 0.362, "(111)": 0.366}}}, "at_0_K": {"Hall_coefficient_1e-10_m3_C": {"r²SCAN": {"equal_mean_free_paths": -0.123, "equal_relaxation_times": -2.43}}, "largest_change_of_a_component_with_finer_meshes_and_sheets_in_r²SCAN": {"equal_mean_free_paths": {"1e-10_m3_C": 0.004, "percent_of_the_largest_component": 2.9}, "equal_relaxation_times": {"1e-10_m3_C": 0.004, "percent_of_the_largest_component": 0.2}}}, "copper_calculated_likewise": {"Hall_coefficient_at_295_K_1e-10_m3_C": {"with_the_phonons'_scattering": {"r²SCAN": -0.399, "PBEsol": -0.389, "RPBE": -0.477}, "equal_mean_free_paths": {"r²SCAN": -0.357, "PBEsol": -0.358, "LAK": -0.35, "HSE06": -0.375}, "equal_relaxation_times": {"r²SCAN": -0.452, "PBEsol": -0.453, "LAK": -0.444, "HSE06": -0.472}}, "transverse_magnetoresistance_at_100_T_nm_percent": {"r²SCAN": 0.027, "PBEsol": 0.027, "LAK": 0.027, "HSE06": 0.028}}, "structure_in_r²SCAN": {"conventional_cell": {"lengths_A": [6.7238, 6.7238, 6.7238], "angles_deg": [90.0, 90.0, 90.0]}, "primitive_vectors_A": [[6.7238, 0.0, 0.0], [0.0, 6.7238, 0.0], [0.0, 0.0, 6.7238]], "fractional_sites": [["Bi", 0.3695, 0.3695, 0.3695], ["Bi", 0.1305, 0.6305, 0.8695], ["Bi", 0.6305, 0.8695, 0.1305], ["Bi", 0.8695, 0.1305, 0.6305], ["Pt", 0.0039, 0.0039, 0.0039], ["Pt", 0.4961, 0.9961, 0.5039], ["Pt", 0.9961, 0.5039, 0.4961], ["Pt", 0.5039, 0.4961, 0.9961], ["Te", 0.6266, 0.6266, 0.6266], ["Te", 0.8734, 0.3734, 0.1266], ["Te", 0.3734, 0.1266, 0.8734], ["Te", 0.1266, 0.8734, 0.3734]]}, "notes_on_the_results": {"doubts": ["In HSE06 the program warned of a possible lower state, with a gap or unpaired spins, though true metals can get that warning too. None was searched for.", "The mean Hall coefficient's sign depends on the scattering: r²SCAN's for equal paths is the opposite of that for equal times, and so may be wrong.", "In r²SCAN its bands' parts of the mean Hall coefficient for equal paths nearly cancel, so unequal scattering could change even its sign."]}, "run_times": ["r²SCAN relaxation of the crystal, with a search for lower electronic states, in our DFT code (12 atoms): 193 s on 32 vCPUs (Intel Xeon).", "r²SCAN Fermi sheets at 295 K, with their orbits in a magnetic field, in our DFT code (12 atoms): 199 s on 16 vCPUs (Intel Xeon).", "r²SCAN Fermi sheets at 0 K, with their orbits in a magnetic field, in our DFT code, 2 runs (12 atoms): 45 to 76 s each on 16 vCPUs (AMD EPYC, Intel Xeon).", "PBEsol Fermi sheets at 295 K, with their orbits in a magnetic field, in our DFT code (12 atoms): 90 s on 16 vCPUs (Intel Xeon).", "LAK Fermi sheets at 295 K, with their orbits in a magnetic field, in our DFT code (12 atoms): 55 s on 16 vCPUs (AMD EPYC).", "HSE06 Fermi sheets at 295 K, with their orbits in a magnetic field, in our DFT code (12 atoms): 393 s on 16 vCPUs (Intel Xeon).", "r²SCAN with spin–orbit coupling Fermi sheets at 295 K, with their orbits in a magnetic field, in our DFT code, in which at least one calculation stopped for want of memory: 716 s on 16 vCPUs (Intel Xeon).", "r²SCAN with spin–orbit coupling Fermi sheets at 295 K, with their orbits in a magnetic field, in our DFT code (12 atoms): 157 s on 16 vCPUs (Intel Xeon).", "r²SCAN with spin–orbit coupling Fermi sheets at 295 K, for the sum over their triangles, in our DFT code, 2 runs (12 atoms): 297 to 657 s each on 16 vCPUs (AMD EPYC, Intel Xeon)."]}